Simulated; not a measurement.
{"material": "amorphous In₅₅Zn₄₅ oxide", "family": "amorphous oxide semiconductors", "design": {"base": "Zn", "second": "In", "second_percent": 55, "third": null, "third_percent": 0, "fourth": null, "fourth_percent": 0}, "nominal_atomic_percent": {"In": 24.18, "O": 56.04, "Zn": 19.78}, "method": "One cell of this glass, which learned potentials quenched from the melt and DFT then relaxed. One cell's values scatter about the glass's. Springs kept the hot anions from pairing. So fast a quench leaves more disorder than a real glass has, and the composition may really crystallise or unmix. VASP then calculated the cells in r²SCAN+rVV10 at one k-point, without spin. A cell counts as relaxed if no force is over 0.15 eV/Å. A learned potential proposes how the ions follow a strain or a field, and directions in which it slides are pinned. That can leave one cell's modulus a fifth too high. The moduli are Voigt's averages, an upper bound. Neighbours are counted within 1.32 times the cation's usual distance to its three nearest anions, and their means are over the cations. The mean bond length averages each kind of bond's median. The formation energy is from the elements' crystals and molecules, whose runs had their own cutoff and k-meshes, with no correction. The electrons' responses are plain r²SCAN's. ε∞ is from our DFT code, by perturbation theory on a 3×3×3 mesh, with the cells as VASP had relaxed them. The ions' part of κ is VASP's, with Born charges from a finite field at one k-point. The spectrum is VASP's, of independent electrons on a 3×3×3 mesh, with the empty bands raised by HSE06's shift. Tauc's line is fitted where α is 30,000 to 200,000 per cm, and no gap is given where it ends well below the cells' lowest transitions. The index is at 633 nm, from our DFT code's ε∞, with that spectrum's dispersion.", "check_against_measurements": {"summary": "Against measurements on dense films and bulk glasses of oxides and oxynitrides, this method's mean error, and its root-mean-square error in a change, were: density 1% low and 5% (45 cases); Young's modulus 18% low and 21% (29 cases); index 1% high and 3% (34 cases); dielectric constant κ 3% low and 37% (76 cases); Tauc gap 13% low and 23% (31 cases, and 1 with no value). Over amorphous materials of all sorts, they were 1% high and 2% for 50 bond lengths, and 1% high and 13% for 53 coordination numbers. No formation energy or thermal conductivity was compared. Those cases had ε∞ from VASP's finite field at one k-point, so the index and κ with our DFT code's ε∞ haven't been compared with measurements.", "properties": {"density": {"bar": "met", "least_change_taken_as_resolved": "12%"}, "Young's modulus": {"bar": "missed, with an error in a change of 21% (23% among films), against a bar of 11% and 64% for predicting no change", "least_change_taken_as_resolved": "26%"}, "refractive index": {"bar": "missed, with an error in a change of 4.1% among films, against a bar of 3.5% and 19% for predicting no change", "least_change_taken_as_resolved": "7%"}, "dielectric constant κ": {"bar": "missed, with an error in a change of 37% (45% among films), against a bar of 15% and 90% for predicting no change", "least_change_taken_as_resolved": "57%"}, "mean bond length": {"bar": "missed, with an error in a change of 2.7% among films, against a bar of 2% and 22% for predicting no change", "least_change_taken_as_resolved": "4%"}, "mean coordination number": {"bar": "missed, with an error in a change of 13% (15% among films), against a bar of 10% and 69% for predicting no change", "least_change_taken_as_resolved": "17%"}}}, "atoms_in_the_cell": {"In": 24, "O": 56, "Zn": 20}, "density_g_per_cm3": 6.344, "youngs_modulus_gpa": 88.904, "mean_coordination": 4.841, "mean_bond_length_angstrom": 2.084, "formation_energy_ev_per_atom": -1.657, "static_dielectric_constant": 13.947, "refractive_index": 2.225, "bulk_modulus_gpa": 92.355, "shear_modulus_gpa": 33.184, "electronic_dielectric_constant": 4.55, "hse06_gap_between_levels_at_gamma_ev": 1.862, "failures": [], "structure_from_the_learned_potential": {"cubic_cell_side_angstrom": 10.949, "positions_angstrom": {"In": [[4.579, 9.788, 9.998], [8.588, 6.082, 2.742], [0.015, 5.73, 7.028], [8.003, 3.199, 6.443], [6.66, 9.077, 2.36], [2.612, 1.508, 4.358], [1.816, 8.363, 5.691], [7.982, 3.331, 1.533], [9.77, 1.963, 8.604], [8.665, 8.385, 5.426], [9.597, 0.584, 3.658], [6.512, 7.207, 8.155], [9.029, 4.98, 9.658], [6.174, 6.171, 0.264], [6.437, 0.641, 4.608], [0.235, 0.096, 6.338], [3.09, 4.109, 1.518], [1.258, 10.271, 9.322], [3.125, 7.321, 8.455], [0.755, 5.914, 2.62], [5.316, 8.697, 5.555], [4.853, 1.099, 1.758], [7.345, 10.883, 7.565], [2.796, 2.021, 9.773]], "O": [[2.362, 10.618, 5.622], [4.867, 4.611, 0.381], [3.228, 0.198, 8.89], [7.604, 2.047, 8.213], [4.383, 8.862, 7.468], [3.579, 8.035, 4.523], [2.148, 3.461, 3.408], [5.729, 7.2, 2.051], [9.602, 7.244, 6.821], [1.019, 4.221, 0.871], [0.82, 9.288, 7.44], [5.798, 7.968, 10.053], [9.526, 3.048, 10.354], [2.177, 3.813, 8.945], [6.091, 3.752, 6.052], [5.441, 0.691, 6.538], [8.17, 5.303, 0.766], [10.526, 9.258, 9.957], [0.35, 1.525, 4.639], [10.149, 4.753, 3.335], [7.308, 4.389, 3.176], [5.276, 9.901, 3.809], [3.183, 2.665, 6.04], [4.738, 2.761, 8.938], [4.681, 5.929, 8.004], [10.734, 5.997, 9.148], [10.596, 10.296, 2.125], [7.181, 9.813, 5.758], [2.024, 8.89, 1.865], [7.925, 8.801, 8.299], [2.727, 8.804, 9.969], [9.546, 3.99, 7.555], [9.488, 1.893, 1.869], [4.39, 5.198, 4.485], [2.908, 0.395, 2.674], [10.172, 9.828, 4.876], [7.636, 0.003, 2.971], [6.305, 10.862, 9.433], [8.251, 1.708, 5.055], [6.523, 7.054, 6.062], [6.765, 1.826, 0.689], [2.815, 6.181, 10.201], [0.941, 4.278, 5.864], [8.031, 7.867, 3.551], [5.107, 2.01, 3.621], [3.549, 2.264, 0.714], [7.142, 5.605, 9.289], [1.111, 0.974, 10.823], [0.797, 1.458, 7.953], [9.452, 0.142, 7.616], [8.114, 9.488, 0.794], [1.932, 6.677, 6.924], [0.659, 7.327, 4.296], [10.268, 7.225, 1.798], [5.065, 10.113, 1.085], [2.756, 6.116, 2.116]], "Zn": [[6.293, 1.931, 9.719], [0.15, 8.758, 3.164], [8.185, 0.464, 1.135], [1.658, 3.049, 7.229], [4.205, 4.629, 9.438], [0.035, 2.528, 0.685], [3.501, 9.465, 3.008], [2.563, 7.556, 0.607], [9.998, 8.836, 0.757], [4.278, 6.684, 3.226], [4.879, 2.511, 7.026], [0.158, 3.399, 4.236], [1.2, 5.108, 10.085], [1.436, 10.811, 1.489], [9.963, 8.52, 8.281], [7.41, 9.277, 10.055], [5.262, 5.533, 6.199], [2.726, 4.465, 5.053], [5.735, 3.801, 4.039], [3.725, 10.748, 7.033]]}}, "structure_relaxed_by_dft": {"cubic_cell_side_angstrom": 10.908, "positions_angstrom": {"In": [[4.577, 9.748, 9.946], [8.531, 6.083, 2.736], [0.035, 5.685, 6.99], [7.993, 3.2, 6.432], [6.626, 9.063, 2.338], [2.615, 1.511, 4.335], [1.793, 8.303, 5.66], [7.983, 3.338, 1.529], [9.762, 1.952, 8.603], [8.627, 8.342, 5.426], [9.552, 0.56, 3.656], [6.491, 7.18, 8.115], [9.0, 4.973, 9.617], [6.156, 6.147, 0.262], [6.402, 0.653, 4.591], [0.253, 0.074, 6.319], [3.099, 4.102, 1.516], [1.249, 10.223, 9.288], [3.112, 7.297, 8.428], [0.741, 5.852, 2.6], [5.299, 8.672, 5.538], [4.835, 1.107, 1.729], [7.336, 10.854, 7.536], [2.75, 2.019, 9.715]], "O": [[2.361, 10.573, 5.593], [4.872, 4.576, 0.4], [3.222, 0.19, 8.87], [7.593, 2.056, 8.196], [4.386, 8.836, 7.461], [3.561, 8.003, 4.522], [2.131, 3.453, 3.374], [5.709, 7.183, 2.038], [9.549, 7.153, 6.784], [1.018, 4.234, 0.875], [0.836, 9.207, 7.42], [5.794, 7.938, 10.01], [9.497, 3.05, 10.339], [2.118, 3.812, 8.895], [6.088, 3.748, 6.021], [5.422, 0.698, 6.517], [8.149, 5.313, 0.748], [10.473, 9.222, 9.917], [0.351, 1.501, 4.631], [10.065, 4.702, 3.286], [7.256, 4.396, 3.149], [5.246, 9.873, 3.799], [3.174, 2.675, 6.007], [4.695, 2.756, 8.902], [4.665, 5.914, 7.967], [10.682, 6.051, 9.113], [10.536, 10.26, 2.131], [7.16, 9.789, 5.734], [1.981, 8.852, 1.895], [7.922, 8.752, 8.241], [2.715, 8.767, 9.95], [9.549, 3.969, 7.552], [9.467, 1.894, 1.888], [4.359, 5.18, 4.46], [2.887, 0.402, 2.652], [10.152, 9.758, 4.869], [7.588, 0.031, 2.951], [6.305, 10.823, 9.396], [8.228, 1.704, 5.047], [6.512, 7.029, 6.018], [6.748, 1.842, 0.688], [2.832, 6.144, 10.169], [0.908, 4.242, 5.805], [7.999, 7.876, 3.534], [5.047, 2.001, 3.607], [3.508, 2.254, 0.692], [7.108, 5.562, 9.23], [1.078, 0.97, 10.778], [0.832, 1.422, 7.948], [9.435, 0.163, 7.583], [8.09, 9.456, 0.791], [1.949, 6.61, 6.889], [0.636, 7.231, 4.299], [10.229, 7.188, 1.798], [5.037, 10.075, 1.074], [2.742, 6.103, 2.111]], "Zn": [[6.265, 1.946, 9.682], [0.152, 8.692, 3.157], [8.173, 0.474, 1.113], [1.634, 3.03, 7.176], [4.184, 4.618, 9.408], [0.05, 2.533, 0.719], [3.462, 9.448, 3.028], [2.564, 7.532, 0.625], [9.972, 8.805, 0.767], [4.257, 6.676, 3.212], [4.866, 2.525, 6.996], [0.121, 3.358, 4.187], [1.182, 5.123, 10.044], [1.41, 10.778, 1.489], [9.956, 8.373, 8.279], [7.424, 9.235, 10.002], [5.23, 5.511, 6.165], [2.691, 4.473, 5.023], [5.698, 3.784, 4.013], [3.71, 10.725, 7.011]]}}, "run_times": ["melt and quench on the learned potential PET-MAD-S 1.6, 6 runs (98 to 100 atoms): 5,509 to 9,706 s each on 4 vCPUs (AMD EPYC, Intel Xeon).", "r²SCAN response to a field in our DFT code, 4 runs (98 to 100 atoms): 29 to 33 s each on one H100."]}